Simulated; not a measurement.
{"title": "Co-reactant's ligand exchange, on GaN(10-10), with one NH₂ on each top Ga and one H on each top N: first GaMe₃ binds at N–H and loses Me as CH₄; and in this step NH₃ replaces the grafted group's Me with NH₂, releasing CH₄, helped by one NH₃ from the gas, which passes the proton on", "sort": "co-reactant's ligand exchange", "process": "Steps of this sort occur in a co-reactant's half-cycle of atomic layer deposition. These molecules and this surface are one of many combinations that were calculated for comparison, and need not be a working process.", "equation": "N–GaMe₂* + NH₃ + NH₃ → N–GaMe(NH₂)* + CH₄ + NH₃", "notation": "A star marks what is bound to the surface. The atoms before a grafted atom count the surface's hydrogens that its ligands have taken, and it may be bonded to more. Me is methyl. Energies from the gas include the helping molecule's own adsorption.", "surface": "GaN(10-10), with one NH₂ on each top Ga and one H on each top N, carrying the product of N–H* + GaMe₃ → N–GaMe₂* + CH₄. Its Ga atom is bonded to one N and one NH₂ of the face's own", "molecules": ["GaMe₃, trimethylgallium (TMGa)", "NH₃, ammonia", "CH₄, methane"], "series": [{"series": "on several surfaces: first GaMe₃ binds at X–H and loses Me as CH₄; and in this step NH₃ replaces the grafted group's Me with NH₂, releasing CH₄, helped by one NH₃ from the gas, which passes the proton on", "what_changes": "the surface", "here": "GaN(10-10), with one NH₂ on each top Ga and one H on each top N"}, {"series": "on GaN(10-10), with one NH₂ on each top Ga and one H on each top N: first GaL₃ binds at N–H and loses L as HL; and in this step NH₃ replaces the grafted group's L with NH₂, releasing HL, helped by one NH₃ from the gas, which passes the proton on", "what_changes": "the ligand L", "here": "Me"}, {"series": "on GaN(10-10), with one NH₂ on each top Ga and one H on each top N: first GaMe₃ binds at N–H and loses Me as CH₄; and in this step NH₃ replaces the grafted group's Me with NH₂, releasing CH₄, with or without a helper, whose own adsorption counts in energies from the gas", "what_changes": "the helping molecule", "here": "one NH₃ from the gas, which passes the proton on"}], "method": {"slab": "The slab was cut from the bulk crystal, with 4 bilayers and the same ending on its back. That and the lowest 2 bilayers are held. The best arrangements from annealing with the learned potential PET-MAD-S were at most 0.01 eV lower in DFT. The cell has r²SCAN+rVV10's own lattice constants. For this record DFT relaxed all but the 72 held atoms of the slab's 152 (Ga₄₉C₂H₄₁N₆₀), in a periodic cell of 10.85 by 10.35 Å at 118° (0.99 nm²) that is 32.5 Å high. Any DFT that went into making the slab beforehand, as for its lattice constants, was done in our DFT code, another plane-wave PAW code.", "dft": "Plane-wave PAW DFT in VASP 6.6.1, with a cutoff of 500 eV, the Γ point alone, Gaussian smearing of 0.01 eV and a dipole correction. Each gas is one molecule in a box, at the same cutoff. The PAW datasets are VASP's C_GW_new, Ga_d, H_GW and N_GW_new, whose projectors are applied in real space on slabs. Structures were converged on r²SCAN+rVV10's own forces, to 0.03 eV/Å unless a doubt says otherwise, by our optimiser, in which a learned potential only chooses the next point. Each energy is then a single point from a fresh start, with its total moment held at a whole number. Where a closed shell on a slab had orbitals that polarise easily, or a narrow gap, a start with opposed moments was tried too, and a triplet if that won, if the gap was narrow or, in r²SCAN+rVV10, if one atom had filled and empty levels close together. A molecule with a small gap was tried at other total moments. Other methods began from r²SCAN+rVV10's moments, and on a slab kept an open shell's total. The lowest state is given, and that search can miss a lower one. The values in HSE06-D3(BJ), rev-vdW-DF2 and RPBE are such single points on r²SCAN+rVV10's structures, and not those methods' own minima or saddles. RPBE has no dispersion term, so can put a state that dispersion binds, as it does a large adsorbed molecule, far too high. Short launches in RPBE start each run, seed its spins, and print the charges of r²SCAN+rVV10's orbitals, which they then hold still. Their energies and forces, of which VASP can warn, aren't used.", "search": "Paths were searched with the potential PET-MAD (PET-MAD-S 1.6, learned from r²SCAN without spin), with D3(BJ) added. From 2 choices of reacting atoms it relaxed 306 poses with the bonds half made, tried to climb from 39 of them to saddles, and drove the bonds from 20 other starts, and found 50 paths, repeats included. A second learned potential made 170 further searches for saddles and relaxed 200 poses of the adsorbed gas. The path that is given began as the second potential's proposal. 9 of the lowest paths were then tried in DFT. The record gives one that runs downhill from the gas if there is one, and otherwise the lowest, preferring those without side reactions. Each saddle has a negative curvature in DFT, and was followed down on both sides. A lower path, or another reaction altogether, may exist. Any barrier between the gas and the path's start wasn't searched for in DFT.", "zero_point_terms": "They are harmonic, from the vibrations of 16 atoms at and around the reacting bonds, with all the others held. Each is for r²SCAN+rVV10's own states, and needn't suit a method whose value is between others. DFT's are from central differences of 0.03 Å, which soften the turning of an X–H, so that a free H₂'s or HF's reads up to about 200i cm⁻¹. "}, "known_errors": ["This sort of step missed our check against measurements. Against 4 measured apparent activation energies, of silanes with silica's OH and of water with Al–CH₃, with zero-point terms added, r²SCAN+rVV10 was off by 0.27 eV on average (31% of their mean size), and too low in 2. On the same structures the error was 0.26 eV (30%) in HSE06-D3(BJ), 0.28 eV (33%) in rev-vdW-DF2, 0.48 eV (56%) in RPBE. Of 5 differences over 0.3 eV between those cases, r²SCAN+rVV10 had the right sign in 3, and was off by 0.45 eV (55%) on average. One reference was measured in supercritical CO₂, and one is our slope through two measured rates. No barrier of a metal precursor, or on a nitride, was checked. As a rough test of energies, one molecule's ligand exchanges in r²SCAN+rVV10 released this share of a whole cycle's measured heat, which includes the film's condensation: 72% for Al₂O₃. These checks, and any counts of repeated searches, are from calculations in our DFT code, another code. On our DFT code's structures for 81 cases, VASP's barriers and energies differed from that code's by a mean 0.016 eV in r²SCAN+rVV10 (1.4% of their mean size), by 0.009 eV or less in HSE06-D3(BJ) and RPBE (under 1%), and by 0.031 eV in rev-vdW-DF2 (3%). In the 38 quickest of 64 cases that were repeated whole, r²SCAN+rVV10's values differed by a median 0.013 eV (1%). But three of those searches ended with another path or site, and had values up to fourfold, or 1.5 eV, apart.", "In 97 random steps of this kind, searched with one potential, a second search with twice the tries found a path more than 0.1 eV lower, or one with no barrier, in 16, where barriers averaged 0.9 eV. Three slower ones hadn't ended, and neither search can find a mechanism that wasn't among its routes.", "In our DFT code, a finer k-mesh moved barriers and reaction energies by under 0.01 eV on average (under 1%), and by 0.17 eV at most.", "Energies are electronic ones, extrapolated to no smearing, with no zero-point, thermal or entropy terms and no spin–orbit coupling. They hold for this slab and coverage, and the slab's size wasn't varied for this case."], "doubts": ["Some of these results are doubtful; see the notes after them."], "reacting_bonds": {"site_and_mechanism": "at the grafted Ga, with NH₃ passing the proton on", "bonds_to_form": ["H154–N157", "H158–C149", "Ga144–N153"], "bonds_to_break": ["N157–H158", "N153–H154", "Ga144–C149"]}, "outcome": "One saddle was found on the path.", "values": [{"quantity": "barrier", "definition": "The energy of the saddle less that of the adsorbed complex. The path itself starts 0.89 eV above the latter, and no barrier between those two was calculated.", "eV": {"r²SCAN+rVV10": 2.36, "HSE06-D3(BJ)": 2.52, "rev-vdW-DF2": 2.24, "RPBE": 1.78}, "agreement": "The slab's 3 methods with dispersion span 0.28 eV, or 12% of r²SCAN+rVV10's value.", "zero_point_term_to_add_eV": {"r²SCAN+rVV10": -0.1}}, {"quantity": "saddle's energy from the gas", "definition": "The energy of the saddle less that of the reactants apart. It's negative where the saddle lies below the gas's level.", "eV": {"r²SCAN+rVV10": 1.39, "HSE06-D3(BJ)": 1.57, "rev-vdW-DF2": 1.38, "RPBE": 1.68}, "agreement": "The slab's 3 methods with dispersion agree on the sign, and span 0.19 eV, or 14% of r²SCAN+rVV10's value. RPBE, without dispersion, has the same sign as r²SCAN+rVV10.", "zero_point_term_to_add_eV": {"r²SCAN+rVV10": 0.05}}, {"quantity": "reverse barrier", "definition": "The energy of the saddle less that of the path's end.", "eV": {"r²SCAN+rVV10": 2.15, "HSE06-D3(BJ)": 2.29, "rev-vdW-DF2": 2.12, "RPBE": 2.3}, "agreement": "The slab's 3 methods with dispersion span 0.17 eV, or 8% of r²SCAN+rVV10's value.", "zero_point_term_to_add_eV": {"r²SCAN+rVV10": -0.06}}, {"quantity": "adsorption energy", "definition": "The energy of the adsorbed complex less that of the reactants apart. It's negative where the gas binds, before it reacts. Only places near the reacting sites were searched.", "eV": {"r²SCAN+rVV10": -0.97, "HSE06-D3(BJ)": -0.95, "rev-vdW-DF2": -0.86, "RPBE": -0.1}, "agreement": "The slab's 3 methods with dispersion agree on the sign, and span 0.11 eV, or 11% of r²SCAN+rVV10's value. RPBE, without dispersion, has the same sign as r²SCAN+rVV10.", "zero_point_term_to_add_eV": {"r²SCAN+rVV10": 0.15}}, {"quantity": "reaction energy", "definition": "The energy of the products apart less that of the reactants apart. It's negative where the step releases energy. The surface after was relaxed from this path's end, and may not be in its lowest form.", "eV": {"r²SCAN+rVV10": -0.04, "HSE06-D3(BJ)": 0.0, "rev-vdW-DF2": -0.1, "RPBE": -0.58}, "agreement": "The slab's 3 methods with dispersion span 0.10 eV. RPBE, without dispersion, has the same sign as r²SCAN+rVV10.", "zero_point_term_to_add_eV": {"r²SCAN+rVV10": -0.01}}, {"quantity": "reaction energy to the lowest product found", "definition": "The same equation's energy, to the lowest product of a separate search over sites and conformers, which a learned potential proposed and DFT relaxed. No path to that product was calculated. This case's series take this value. Its route or site, before it relaxed: at the grafted Ga, with NH₃ passing the proton on. In it Ga144 is bonded to N153, N93, C149 and N106; N153 is bonded to H155, H156 and Ga144.", "eV": {"r²SCAN+rVV10": -0.78, "HSE06-D3(BJ)": -0.74, "rev-vdW-DF2": -0.74, "RPBE": -0.7}, "agreement": "The slab's 3 methods with dispersion agree on the sign, and span 0.04 eV, or 5% of r²SCAN+rVV10's value. RPBE, without dispersion, has the same sign as r²SCAN+rVV10."}, {"quantity": "reaction energy before anything leaves", "definition": "The energy of the path's end less that of the reactants apart.", "eV": {"r²SCAN+rVV10": -0.76, "HSE06-D3(BJ)": -0.72, "rev-vdW-DF2": -0.75, "RPBE": -0.61}, "agreement": "The slab's 3 methods with dispersion agree on the sign, and span 0.04 eV, or 5% of r²SCAN+rVV10's value. RPBE, without dispersion, has the same sign as r²SCAN+rVV10.", "zero_point_term_to_add_eV": {"r²SCAN+rVV10": 0.11}}, {"quantity": "desorption energy of what leaves", "definition": "The energy of the products apart less that of the path's end. It includes the surface's relaxation afterwards, and no barrier to it was searched for.", "eV": {"r²SCAN+rVV10": 0.72, "HSE06-D3(BJ)": 0.72, "rev-vdW-DF2": 0.64, "RPBE": 0.03}, "agreement": "The slab's 3 methods with dispersion agree on the sign, and span 0.08 eV, or 11% of r²SCAN+rVV10's value.", "zero_point_term_to_add_eV": {"r²SCAN+rVV10": -0.12}}], "rate_constants": {"about": "log₁₀ of rates in s⁻¹ over one saddle at one site, by harmonic transition-state theory. Each takes its method's energies, and r²SCAN+rVV10's quantum vibrations of the atoms that the zero-point terms cover, with those under 50 cm⁻¹ raised to that. The spread is that of the methods with dispersion. It isn't the whole error, since tunnelling, other paths, anharmonic motion and the other atoms' entropy are left out. None is given where a barrier is too low for the theory, or from a molecule that the method binds by under 3kT. They haven't been checked against measurements, and aren't rates of growth or etching.", "tables": [{"of": "From the adsorbed complex over the saddle. The molecule can desorb instead, so this doesn't rank gases by how readily they react.", "rates": [{"celsius": 100, "log10_per_second": {"r²SCAN+rVV10": -19.0, "HSE06-D3(BJ)": -21.2, "rev-vdW-DF2": -17.4, "RPBE": null}, "spread_in_decades": 3.8}, {"celsius": 200, "log10_per_second": {"r²SCAN+rVV10": -12.6, "HSE06-D3(BJ)": -14.3, "rev-vdW-DF2": -11.4, "RPBE": null}, "spread_in_decades": 2.9}, {"celsius": 300, "log10_per_second": {"r²SCAN+rVV10": -8.5, "HSE06-D3(BJ)": -9.9, "rev-vdW-DF2": -7.4, "RPBE": null}, "spread_in_decades": 2.5}, {"celsius": 400, "log10_per_second": {"r²SCAN+rVV10": -5.6, "HSE06-D3(BJ)": -6.8, "rev-vdW-DF2": -4.7, "RPBE": null}, "spread_in_decades": 2.1}]}, {"of": "Backwards from the path's end over the saddle. The molecule can desorb instead, so this doesn't rank gases by how readily they react.", "rates": [{"celsius": 100, "log10_per_second": {"r²SCAN+rVV10": -17.9, "HSE06-D3(BJ)": -19.8, "rev-vdW-DF2": -17.6, "RPBE": null}, "spread_in_decades": 2.2}, {"celsius": 200, "log10_per_second": {"r²SCAN+rVV10": -12.1, "HSE06-D3(BJ)": -13.6, "rev-vdW-DF2": -11.8, "RPBE": null}, "spread_in_decades": 1.8}, {"celsius": 300, "log10_per_second": {"r²SCAN+rVV10": -8.3, "HSE06-D3(BJ)": -9.6, "rev-vdW-DF2": -8.1, "RPBE": null}, "spread_in_decades": 1.5}, {"celsius": 400, "log10_per_second": {"r²SCAN+rVV10": -5.7, "HSE06-D3(BJ)": -6.7, "rev-vdW-DF2": -5.5, "RPBE": null}, "spread_in_decades": 1.2}]}]}, "notes": ["HSE06-D3(BJ)'s exact exchange is on VASP's coarser grid (PRECFOCK = Fast). "], "states": {"about": "All of these are r²SCAN+rVV10's, unless a key names another method. An atom's number is its place in the cell, and a bonded neighbour is any atom within about 1.3 times the sum of the covalent radii, which at a saddle can be a mere contact. Energies count from the surface before the step, with any arriving gas far away. An imaginary wavenumber is from DFT's curvature along a direction that the optimiser's model gave, so its size is roughly a lower limit. Stiff vibrations are the harmonic ones above 1300 cm⁻¹, of the atoms around the reacting bonds alone. A slab's gap and edges are those of the whole thin slab at its k-points, surface states and underside included, so they aren't the material's own. Where a molecule has no bound empty level, its LUMO is a state of its box. The dipole is the whole cell's, and is positive where its positive end is on top. Bader's charges are from VASP's smooth valence density, in basins that critic2 found, and in tests lay up to 0.23 e from those of our DFT code (about 6% of Si's, and 10% of H's). ", "in_order": [{"state": "the surface before the step", "is": "a minimum", "lengths_Å": {"Ga144–C149": 1.99}, "stiff_vibrations_per_cm": [1438, 1455, 3005, 3075, 3101], "bonded_neighbours_Å": {"Ga144": "C149 1.99, C145 2.00, N93 2.00, N106 2.03", "C149": "H151 1.09, H152 1.10, H150 1.10, Ga144 1.99"}, "bader_charges_e": {"Ga144": 1.42, "C149": -0.26}, "gap_eV": {"r²SCAN+rVV10": 2.56, "HSE06-D3(BJ)": 3.57}, "band_edges_from_the_vacuum_eV": {"r²SCAN+rVV10": {"highest_filled": -5.18, "lowest_empty": -2.62}, "HSE06-D3(BJ)": {"highest_filled": -5.82, "lowest_empty": -2.25}}, "dipole_e_Å": 0.26}, {"state": "the first arriving gas", "is": "a molecule of NH₃", "lengths_Å": {"N153–H154": 1.01}, "stiff_vibrations_per_cm": [1663, 1665, 3449, 3570, 3574], "bonded_neighbours_Å": {"N153": "H155 1.01, H154 1.01, H156 1.01", "H154": "N153 1.01"}, "bader_charges_e": {"N153": -1.23, "H154": 0.41}, "homo_lumo_gap_eV": {"r²SCAN+rVV10": 6.21, "HSE06-D3(BJ)": 6.75}}, {"state": "the second arriving gas", "is": "a molecule of NH₃", "lengths_Å": {"N157–H158": 1.01}, "stiff_vibrations_per_cm": [1663, 1665, 3449, 3570, 3574], "bonded_neighbours_Å": {"N157": "H159 1.01, H158 1.01, H160 1.01", "H158": "N157 1.01"}, "bader_charges_e": {"N157": -1.23, "H158": 0.41}, "homo_lumo_gap_eV": {"r²SCAN+rVV10": 6.21, "HSE06-D3(BJ)": 6.75}}, {"state": "the adsorbed complex", "is": "a minimum off the path, the lowest that was found with the gas whole, which may lie at another site", "energy_eV": -0.97, "lengths_Å": {"H154–N157": 2.22, "N157–H158": 1.02, "N153–H154": 1.02, "N153–H108": 2.06, "H159–N109": 2.13}, "bonded_neighbours_Å": {"H108": "N106 1.03", "N109": "H110 1.02, H111 1.02, Ga89 1.90", "N153": "H156 1.02, H154 1.02, H155 1.02", "H154": "N153 1.02", "N157": "H160 1.02, H158 1.02, H159 1.03", "H158": "N157 1.02", "H159": "N157 1.03"}, "bader_charges_e": {"H108": 0.48, "N109": -1.39, "N153": -1.3, "H154": 0.46, "N157": -1.31, "H158": 0.43, "H159": 0.46, "sum over the atoms from the gas": -0.01}, "gap_eV": {"r²SCAN+rVV10": 2.57, "HSE06-D3(BJ)": 3.58}, "dipole_e_Å": 0.4}, {"state": "the path's start", "is": "a minimum", "energy_eV": -0.08, "lengths_Å": {"H154–N157": 1.89, "H158–C149": 2.98, "Ga144–N153": 2.06, "N157–H158": 1.02, "N153–H154": 1.05, "Ga144–C149": 1.98}, "other_bonds_since_the_reactants": "N93–Ga144 parted"}, {"state": "the saddle", "is": "a saddle", "energy_eV": 1.39, "lengths_Å": {"H154–N157": 1.03, "H158–C149": 1.42, "Ga144–N153": 1.88, "N157–H158": 1.33, "N153–H154": 2.02, "Ga144–C149": 2.24}, "angles_deg": {"H158–N157–H154": 98, "N153–H154–N157": 134, "N157–H158–C149": 160, "Ga144–C149–H158": 75, "H154–N153–Ga144": 100, "C149–Ga144–N153": 109}, "imaginary_wavenumber_per_cm": 1171, "bonded_neighbours_Å": {"Ga144": "N153 1.88, N106 1.97, C145 1.97, C149 2.24", "C149": "H150 1.09, H152 1.10, H151 1.10, Ga144 2.24", "N153": "H155 1.01, H156 1.02, Ga144 1.88", "H154": "N157 1.03", "N157": "H159 1.02, H154 1.03, H160 1.03, H158 1.33", "H158": "N157 1.33"}, "bader_charges_e": {"Ga144": 1.51, "C149": -0.45, "N153": -1.43, "H154": 0.52, "N157": -1.29, "H158": 0.41}, "gap_eV": {"r²SCAN+rVV10": 2.49, "HSE06-D3(BJ)": 3.46}, "dipole_e_Å": 0.72, "other_bonds_since_the_reactants": "N93–Ga144 parted"}, {"state": "the path's end", "is": "a minimum", "energy_eV": -0.76, "lengths_Å": {"H154–N157": 1.03, "H158–C149": 1.09, "Ga144–N153": 1.87, "N157–H158": 2.95, "N153–H154": 2.16, "Ga144–C149": 4.05}, "bonded_neighbours_Å": {"Ga144": "N153 1.87, N106 1.95, N112 2.07, C145 1.96", "C149": "H150 1.09, H152 1.09, H151 1.09, H158 1.09", "N153": "H155 1.01, H156 1.02, Ga144 1.87", "H154": "N157 1.03", "N157": "H159 1.02, H160 1.02, H154 1.03", "H158": "C149 1.09"}, "bader_charges_e": {"Ga144": 1.55, "C149": 0.08, "N153": -1.4, "H154": 0.47, "N157": -1.35, "H158": -0.01}, "gap_eV": {"r²SCAN+rVV10": 2.5, "HSE06-D3(BJ)": 3.49}, "dipole_e_Å": 0.43, "other_bonds_since_the_reactants": "N112–Ga144 formed, and N93–Ga144 parted"}, {"state": "the surface after the step", "is": "a minimum", "lengths_Å": {"Ga144–N153": 1.85}, "stiff_vibrations_per_cm": [1576, 3470, 3578], "bonded_neighbours_Å": {"Ga144": "N153 1.85, N106 1.96, N112 2.08, C145 1.96", "N153": "H155 1.01, H156 1.01, Ga144 1.85"}, "bader_charges_e": {"Ga144": 1.55, "N153": -1.42}, "gap_eV": {"r²SCAN+rVV10": 2.5, "HSE06-D3(BJ)": 3.49}, "band_edges_from_the_vacuum_eV": {"r²SCAN+rVV10": {"highest_filled": -5.04, "lowest_empty": -2.54}, "HSE06-D3(BJ)": {"highest_filled": -5.67, "lowest_empty": -2.18}}, "dipole_e_Å": 0.33, "other_bonds_since_the_reactants": "N112–Ga144 formed, and N93–Ga144 parted"}, {"state": "the first leaving gas", "is": "a molecule of CH₄", "lengths_Å": {"H158–C149": 1.09}, "bonded_neighbours_Å": {"C149": "H151 1.09, H150 1.09, H158 1.09, H152 1.09", "H158": "C149 1.09"}, "bader_charges_e": {"C149": 0.06, "H158": 0.0}, "homo_lumo_gap_eV": {"r²SCAN+rVV10": 9.67, "HSE06-D3(BJ)": 10.15}}, {"state": "the second leaving gas", "is": "a molecule of NH₃", "lengths_Å": {"H154–N157": 1.01}, "stiff_vibrations_per_cm": [1663, 1665, 3450, 3571, 3575], "bonded_neighbours_Å": {"H154": "N157 1.01", "N157": "H159 1.01, H154 1.01, H160 1.01"}, "bader_charges_e": {"H154": 0.41, "N157": -1.22}, "homo_lumo_gap_eV": {"r²SCAN+rVV10": 6.21, "HSE06-D3(BJ)": 6.75}}]}, "structures": {"about": "Positions in Å of the reacting groups and the atoms that hold them, with the vacuum along +z. The slab is periodic in its plane, so two bonded atoms may be printed a cell apart. The minima and saddles are r²SCAN+rVV10's.", "the path's start": "N106 3.13 3.66 19.38; N112 6.09 5.48 19.35; Ga144 3.33 4.18 21.29; C145 5.15 4.11 22.04; C149 1.97 3.29 22.41; H150 1.86 3.83 23.37; H151 0.98 3.20 21.96; H152 2.30 2.28 22.65; N153 2.70 6.15 21.21; H154 1.66 6.16 21.35; H155 3.12 6.70 21.95; H156 2.88 6.65 20.34; N157 -0.19 5.98 21.68; H158 -0.41 5.05 22.04; H159 -0.51 6.64 22.38; H160 -0.77 6.14 20.85", "the saddle": "N106 3.07 3.81 19.39; N112 6.09 5.53 19.39; Ga144 3.25 4.76 21.11; C145 4.75 4.14 22.22; C149 1.61 3.72 22.23; H150 1.80 4.00 23.28; H151 0.60 3.29 22.18; H152 2.24 2.86 22.00; N153 2.92 6.61 21.09; H154 0.93 6.63 21.47; H155 3.69 7.16 21.44; H156 2.56 7.09 20.27; N157 0.20 5.90 21.49; H158 0.98 4.84 21.63; H159 -0.35 6.01 22.33; H160 -0.44 6.04 20.68", "the path's end": "N106 3.32 3.80 19.30; N112 5.78 5.67 19.47; Ga144 4.24 4.90 20.62; C145 5.21 3.89 22.00; C149 1.65 2.65 22.77; H150 2.15 2.15 23.60; H151 0.57 2.58 22.91; H152 1.92 2.16 21.83; N153 3.07 6.28 21.10; H154 1.03 5.57 21.10; H155 3.33 6.80 21.93; H156 2.76 6.95 20.41; N157 0.10 5.16 20.96; H158 1.94 3.69 22.74; H159 -0.26 4.93 21.88; H160 -0.50 5.89 20.57"}, "notes_on_the_results": {"doubts": ["The path's start lies 0.89 eV above the adsorbed complex. No path up to it was converged, so a higher saddle may lie there. Or a much easier way may start from that complex.", "Another proposed path, which might be lower, came to nothing in DFT. It reacted in another way first."]}, "run_times": ["search for the lowest product with the learned potential PET-MAD and D3(BJ), 2 runs (157 to 160 atoms): 462 to 806 s each on 16 vCPUs (AMD EPYC).", "first guesses at the step's saddles with the learned potential PET-MAD and D3(BJ), 2 runs (157 to 160 atoms): 406 to 630 s each on 16 vCPUs (AMD EPYC).", "relaxations with a learned potential, and not DFT, 3 runs (151 to 160 atoms): 39 to 77 s each on one shared H100.", "checks of the proposed structures with the learned potential PET-MAD and D3(BJ), 3 runs (157 to 160 atoms): 59 to 521 s each on 8 vCPUs (AMD EPYC).", "r²SCAN+rVV10 relaxation in VASP, with the learned potential PET-MAD choosing the steps, 16 runs (144 to 160 atoms): 492 to 3,713 s each on 32 vCPUs (AMD EPYC, Intel Xeon).", "r²SCAN+rVV10 single point in VASP, after a rough start in RPBE, 19 runs (144 to 160 atoms): 350 to 875 s each on 32 vCPUs (AMD EPYC, Intel Xeon).", "r²SCAN+rVV10 relaxation of a molecule in VASP, with the learned potential PET-MAD choosing the steps, 5 runs (4 to 13 atoms): 90 to 440 s each on 8 vCPUs (AMD EPYC, Intel Xeon).", "r²SCAN+rVV10 single point of a molecule in VASP, after a rough start in RPBE, 5 runs (4 to 13 atoms): 90 to 241 s each on 8 vCPUs (AMD EPYC).", "relaxations with the learned potential PET-MAD and D3(BJ) (152 atoms): 122 s on 16 vCPUs (AMD EPYC).", "search for the step's paths with the learned potential PET-MAD and D3(BJ) (160 atoms): 11,561 s on 16 vCPUs (AMD EPYC).", "searches for saddles and their ends with a learned potential, and not DFT, 3 runs (160 atoms): 37 to 699 s each on one shared H100.", "turning groups about their bonds, with no energies: 3 s on 4 vCPUs (Intel Xeon).", "r²SCAN+rVV10 search for saddles and their ends in VASP, with the learned potential PET-MAD choosing the steps (160 atoms): 38,386 s on 32 vCPUs (AMD EPYC).", "rev-vdW-DF2 single point in VASP, after a rough start in RPBE, 6 runs (151 to 160 atoms): 290 to 558 s each on 16 vCPUs (AMD EPYC, Intel Xeon).", "RPBE single point in VASP, after a rough start in RPBE, 6 runs (151 to 160 atoms): 261 to 476 s each on 16 vCPUs (AMD EPYC, Intel Xeon).", "HSE06-D3(BJ) single point in VASP, after a rough start in RPBE, 6 runs (151 to 160 atoms): 723 to 1,916 s each on 32 vCPUs (AMD EPYC, Intel Xeon).", "rev-vdW-DF2 single point of a molecule in VASP, after a rough start in RPBE, 3 runs (4 to 5 atoms): 33 to 45 s each on 8 vCPUs (Intel Xeon).", "RPBE single point of a molecule in VASP, after a rough start in RPBE, 3 runs (4 to 5 atoms): 15 to 21 s each on 8 vCPUs (Intel Xeon).", "HSE06-D3(BJ) single point of a molecule in VASP, after a rough start in RPBE, 3 runs (4 to 5 atoms): 22 to 37 s each on 8 vCPUs (AMD EPYC, Intel Xeon).", "r²SCAN+rVV10 force constants by finite differences in VASP, 5 runs (151 to 160 atoms): 5,697 to 14,594 s each on 32 vCPUs (AMD EPYC, Intel Xeon).", "r²SCAN+rVV10 force constants by finite differences in VASP, 3 runs (4 to 5 atoms): 498 to 677 s each on 8 vCPUs (AMD EPYC, Intel Xeon)."]}